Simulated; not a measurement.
{"formula": "BiSnSbO6", "space_group": "P312", "property": "point defect", "of": {"defect": "Sn on Bi's site"}, "method": {"name": "r²SCAN supercell at one k-point, searched from several starting structures in PBEsol, relaxed in VASP, given its energies by single points in our DFT code, corrected for its size, and set against HSE06's band edges", "program": "VASP 6.6.1 for the supercells' structures, with our DFT code for their energies, our DFT code for the band edges and the permittivity, and pydefect 0.10.1 for the correction", "known_error": "This sort of defect wasn't checked systematically, but donors' levels deeper than 0.1 eV were 0.4 eV from measured ones on average, and anion vacancies' 0.6 eV; formation energies were 0.5 eV off for Schottky and Frenkel pairs, nearly all in halides, and a like calculation of neutral oxygen vacancies was 0.8 eV off. All those tests but the oxygen vacancies' had VASP's energies for the supercells, and not our DFT code's. The cells weren't relaxed again in our DFT code, which would usually change the energies only slightly. A capture's relaxation and emission peak are more sensitive to that."}, "notes": ["Charges from +1 to −1 were calculated, in a supercell of 72 atoms whose images lie 9.9 Å apart. There, at one mean-value k-point, away from Γ, VASP relaxed eight defect structures with PBEsol, and then, with r²SCAN, the best at each charge that the defect held. A relaxation stops, often at its first step in the second functional, once it is predicted to gain under 4 meV more in the first or 8 meV in the second, and that gain is counted. One that runs out of steps may have up to 50 meV left. The size correction (after Kumagai and Oba) uses a static permittivity of 23 to 25 by axis.", "Only the nearest neighbours are listed, so longer bonds may be left out. In such a compound of Bi, HSE06's gap may be too wide as well as too narrow, and the levels' depths err with it. The edges' error also passes into the formation energies of charged states, and of those with a shallow or localised carrier.", "The remaining notes are on the crystal's structure and ground state.", "With spin–orbit coupling a gap in r²SCAN is usually too narrow, so it needn't be nearer the real one than the gap without."], "caution": "Some of these results are doubtful; see the notes after them.", "structure": {"cell": {"a": 5.357, "c": 4.965}, "sites": [["Bi", "1a", 0, 0, 0], ["Sn", "1d", "1/3", "2/3", 0.5], ["Sb", "1f", "2/3", "1/3", 0.5], ["O", "6l", 0.3697, 0.01, 0.2791]], "relaxed_in": "r²SCAN", "starting_structure": "a calculated one, made by putting other elements into a structure from the Materials Project or the Crystallography Open Database and relaxing it with the learned potential PET-OMat"}, "values": {"host_band_gap_eV": 3.45, "stable_charges": [1, -1], "further_charges_may_be_stable": true, "transition_levels": [{"charges": "+1/-1", "above_valence_band_eV": 2.02, "below_conduction_band_eV": 1.42}], "formation_energy_with_fermi_level_at_valence_band_top_eV": {"+1": -0.26, "0": 1.85, "-1": 3.79}, "formation_energy_with_fermi_level_in_mid_gap_eV": 1.46, "growth_for_these_energies": {"favours_the_defect": "most", "chemical_potentials_from_elements_at_0_K_eV": {"Sn": -3.41, "Bi": -2.36}, "in_equilibrium_with": ["the phases into which the crystal would decompose, in its place", "solid SnO₂ from the Materials Project", "solid BiSbO₄ from the Materials Project", "solid BiSb₃O₈ from our own calculations"]}, "opposite_growth": {"chemical_potentials_from_elements_at_0_K_eV": {"Sn": -3.41, "Bi": -1.73}, "in_equilibrium_with": ["the phases into which the crystal would decompose, in its place", "O₂ gas at 1000 K and 1 bar", "solid SnO₂ from the Materials Project", "solid Bi₂Sn₂O₇ from OQMD"], "adds_to_formation_energy_eV": 0.63}, "capture_of_a_carrier": {"charge_before": -1, "captures": "hole", "zero_phonon_line_eV": 1.93, "relaxation_energy_eV": 0.76, "mean_phonon_energy_meV": 60, "huang_rhys_factor": 12.8, "classical_barrier_to_nonradiative_capture_eV": 0.45, "emission_peak_if_radiative_eV": 1.17, "emission_width_at_300_K_eV": 0.55}}, "ground_state": {"method": "r²SCAN", "program": "our DFT code", "energy_above_hull_meV_per_atom": 30, "magnetic_order": "none"}, "notes_on_the_results": {"notes": ["Aligned by the mean electrostatic potential, HSE06's valence-band top lies 0.48 eV below r²SCAN's, and its conduction-band bottom 0.21 eV above r²SCAN's, whose gap is 2.76 eV with the supercell's settings. These values leave out spin–orbit coupling, which narrows the ground state's gap by 0.39 eV. Unless it is said below, a deep level stays put while those edges move, so its depth changes by that edge's shift.", "The formation energies and levels are from single points in our DFT code with r²SCAN, at the same k-point, on the structures that VASP relaxed: the perfect cell's and the defect's at charges of +1, 0 and −1. The elements' energies are our DFT code's too, as the chemical potentials are. The structures, the spins, the orbitals that decide which states count and the relaxation that follows a capture are VASP's. So are r²SCAN's own gap and band edges above.", "The level (+1/−1) takes more than one electron at once, but there the charge 0 lies 0.09 eV higher, so near that a negative U isn't shown.", "At a charge of −1, it has 6 O at 2.44 Å, where Bi had 6 O at 2.40 Å. At a charge of +1, it has 6 O at 2.21 Å, where Bi had 6 O at 2.40 Å.", "These energies put the crystal 30 meV per atom above its competing phases of other formulas, which is within the functional's error, so it is taken as level with them, which narrows the chemical potentials' range or fixes them.", "At a charge of −1 the defect can capture a hole from the valence-band top, which frees 1.93 eV. The atoms then move, by 1.9 amu^½ Å in mass-weighted distance, and give 0.76 eV to phonons, so the emission peaks at 1.17 eV. Of that relaxation, 0.29 eV is the correction for the cell's size, mostly for the ions' polarisation beyond it. The motion and its forces are only those within the cell. By the forces that set off that motion, the phonons' mean energy is 60 meV, and so the Huang–Rhys factor is 13. That makes the band 0.50 eV wide at half its height in the cold, and 0.55 eV at 300 K. The two states' parabolas cross 0.45 eV up, which is the classical barrier to capture without light. Any error in HSE06's gap passes into these energies. This capture is at the level (0/−1), 1.93 eV above the valence-band top and 1.51 eV below the conduction-band bottom. That isn't among the levels above, since the state at a charge of 0 misses being stable by 0.09 eV where it comes nearest. In that state, with one unpaired electron and 38% of the atoms' spin on one Sn, it has 6 O at 2.32 Å, where Bi had 6 O at 2.40 Å. Stiff modes rule the phonons' mean energy, so the Huang–Rhys factor is a lower bound. In our tests in GaN, this method's emission peaks were 0.15 to 0.9 eV too low.", "O₂ is taken as no richer than at 1000 K and 1 bar, and all else is at 0 K. With the Fermi level less than 0.26 eV above the valence-band top its energy is below zero, so it would form until it had pushed the Fermi level back.", "Another form of this crystal is 1 meV per atom lower, so this one may be unstable to a distortion that this supercell can't hold.", "The remaining notes are on the crystal's structure and ground state.", "Without spin–orbit coupling, a wide gap in r²SCAN of an oxide of Bi is typically within about 10% of the measured edge of absorption."]}, "run_times": {"this_property": ["Our DFT code, r²SCAN single point (9 atoms, 96 k-points): 7 s on 4 vCPUs (AMD EPYC).", "Our DFT code, HSE06 single point with band energies (9 atoms, 96 k-points, bands at 2 k-points): 46 s on 16 vCPUs (Intel Xeon).", "Our DFT code, r²SCAN single point with band energies (9 atoms, 150 k-points, bands at 4 k-points): 14 s on 4 vCPUs (Intel Xeon).", "Our DFT code, r²SCAN DFPT Γ-point phonons, permittivity and Born charges with their ground state (9 atoms, 96 k-points, further k-points of its own for the field's response): 39 s on 16 vCPUs (Intel Xeon).", "pydefect, finite-size charge corrections, 8 runs: 2 to 4 s each on 4 vCPUs (AMD EPYC), summing to 21 s.", "Our DFT code, r²SCAN single point, 4 runs (72 atoms, 1 k-point): from 16 s to 95 s (spin-polarised) on 4 vCPUs (Intel Xeon), summing to 2.6 min.", "Its runs, timed or not, include those on the perfect crystal, and any on an element, but not those behind its hull of competing phases."]}}